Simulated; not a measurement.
{"formula": "Hf4MnPd", "space_group": "P4/mmm", "property": "magnetic ground state among collinear orders", "method": {"name": "r²SCAN", "program": "dft", "known_error": "On metals of V to Ni other than oxides and halides in our tests, it told rightly whether a magnet has a net moment or is an antiferromagnet in 82 of 96, made strong magnets' net moments 14% too large on average, and gave moments to 13 of 22 that have no magnetic order. Its competing phases and elements may have used any of our builds. Put on one zero, their energies agreed within 0.13 meV per atom in nine of ten, but about one magnetic run in fifty ended in another state."}, "notes": ["The moments are spins alone, and a site's is that within a sphere whose radius is about 0.4 of its atom's shortest bond.", "A label such as Hf1 counts that element's sites, in the structure's order.", "The values with spin–orbit coupling rest on a further run, with no atom moved and the spins started along c. All the others leave it out.", "Moments that are too large can reverse the polarisation's sign, as they do in iron.", "In our tests r²SCAN made most magnetic metals' net moments too large, a few by over half. A weak moment can be several times too large, and even a large one may not be real."], "caution": "Some of these results are doubtful; see the notes after them.", "structure": {"cell": {"a": 3.211, "c": 11.39}, "sites": [["Hf", "2g", 0, 0, 0.3458], ["Hf", "2h", 0.5, 0.5, 0.1645], ["Mn", "1a", 0, 0, 0], ["Pd", "1d", 0.5, 0.5, 0.5]], "relaxed_in": "r²SCAN", "starting_structure": "a calculated one from the Alexandria database"}, "values": {"magnetic_order": "ferromagnetic", "kind_of_order_is_decided_in_this_method": true, "net_moment_μB_per_formula_unit": 3.72, "magnetisation_T": 0.37, "site_moments_μB": {"Hf1": 0.07, "Hf2": -0.11, "Mn": 3.8}, "spin_polarisation_at_fermi_level_percent": -17, "with_spin_orbit": {"sizes_of_spin_moments_μB": {"Mn": 3.8}, "net_spin_moment_μB_per_formula_unit": 3.64}, "without_it_on_the_same_k_points": {"sizes_of_spin_moments_μB": {"Mn": 3.81}, "net_spin_moment_μB_per_formula_unit": 3.69}, "list_of_orders": [{"order": "parallel spins", "energy_meV_per_magnetic_atom": 0}, {"order": "spins opposed in none of the Mn–Mn pairs at 3.21 Å and all at 11.39 Å", "energy_meV_per_magnetic_atom": 3.0}, {"order": "spins opposed in half of the Mn–Mn pairs at 3.21 Å and half at 11.39 Å", "energy_meV_per_magnetic_atom": 38}, {"order": "spins opposed in half of the Mn–Mn pairs at 3.21 Å and none at 11.39 Å", "energy_meV_per_magnetic_atom": 43}, {"order": "spins opposed in all of the Mn–Mn pairs at 3.21 Å and none at 11.39 Å", "energy_meV_per_magnetic_atom": 120}]}, "ground_state": {"method": "r²SCAN", "program": "dft", "energy_above_hull_meV_per_atom": 58}, "notes_on_the_results": {"notes": ["By their coarse meshes of k-points, the list's energies can be several meV off.", "The polarisation is averaged over about 0.1 eV, and is negative since it favours the minority spin.", "This is the lowest state found from eight collinear starts. The list's distances and energies, per Mn, are from rougher runs with fewer k-points, on the structure relaxed from parallel spins. With the two compared states relaxed and with the full k-points, the best other state lies 8.1 meV per Mn higher. The list leaves out further states, from +45 up."]}}